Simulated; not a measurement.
{"formula": "CaTaRu2", "space_group": "P4/mmm", "property": "optical response and colour of a metal", "method": {"name": "r²SCAN", "program": "dft", "known_error": "In our tests on 21 metals, its reflectance near 633 nm missed the measured one by 4 percentage points in the median, but by 19 to 28 in copper, TiN and AuAl₂, and in an earlier test by 38 in VN."}, "notes": ["The spectrum is that of independent particles, without local fields or spin–orbit coupling. The free electrons' damping isn't calculated, but taken as 0.1 eV. The transitions between bands are smeared by 0.1 eV, and their lifetimes, which would smooth peaks and dips, are left out.", "A reflectance is a flat surface's at normal incidence, and the colour is that of its mirror reflection in daylight. They and ε are means over polarisations. The film is free-standing and has that mean ε, and the sunlight is AM1.5G. The sphere is far smaller than the wavelength, and a value for a range is a mean over photon energy. The dip is the lowest clear local minimum from 390 to 750 nm, and its place is only rough.", "The lowest plasmon is taken as the first energy at which ε₁ rises through zero with an ε₂ under 2, or under 5 if that zero is sharp. The strongest peak of energy loss can lie far higher. Over 8 eV ε₁ often grazes zero, so the plasmon can be many eV wide, and another zero could have counted. Its energy hasn't been tested against measurement."], "values": {"unscreened_plasma_energy_of_free_electrons_eV": 5.29, "least_unscreened_plasma_energy_over_polarisations_eV": 4.69, "polarisation_of_plasmon_and_onset": "across c", "lowest_plasmon_eV": 12.0, "interband_onset_eV": null, "reflectance_percent": {"450 nm": 52, "550 nm": 49, "633 nm": 46, "650 nm": 49}, "permittivity_at_633_nm": {"ε1": 2.7, "ε2": 14}, "dip_in_reflectance": {"wavelength_nm": 610, "reflectance_percent": 44}, "interband_ε2": {"0.5 eV": 38, "0.75 eV": 23, "1 eV": 20, "1.25 eV": 22, "1.5 eV": 18, "2 eV": 14, "3 eV": 14, "5 eV": 13}, "colour_CIELAB": {"L*": 75, "a*": -2, "b*": -3, "C*": 4}, "sunlight_absorbed_by_an_opaque_piece_percent": 44, "daylight_through_a_10_nm_film_percent": 25, "width_of_hyperbolic_range_eV": 0.0, "absorption_of_a_small_sphere_in_water_um2_per_um3": {"400 to 700 nm": 14, "700 to 1350 nm": 6.4}, "mean_interband_ε2_from_800_to_2500_nm": 23}, "structure": {"cell": {"a": 3.186, "c": 6.901}, "sites": [["Ca", "1a", 0, 0, 0], ["Ta", "1b", 0, 0, 0.5], ["Ru", "2h", 0.5, 0.5, 0.2898]], "relaxed_in": "r²SCAN", "starting_structure": "a calculated one from the Alexandria database"}, "ground_state": {"method": "r²SCAN", "program": "dft", "energy_above_hull_meV_per_atom": 56, "magnetic_order": "none"}, "notes_on_the_results": {"notes": ["The free electrons' plasma energy is 5.29 eV (5.6 across c and 4.7 along c). The plasmon is given for light polarised across c, where the crystal conducts best. That polarisation's ε₁ first rises through zero at 1.31 eV, but with an ε₂ of 13 that is too damped to count as a plasmon. The lowest zero that is sharp, or has little loss, is the plasmon at 12.00 eV.", "Up to 8 eV, the mean ε₂ of the transitions between bands has local peaks of 20 at 2.7 eV, 19 at 4.1 eV and 10 at 6.2 eV. For light polarised across c, the ε₂ of the transitions between bands is already over 1 at 0.3 eV, the lowest energy that is looked at, so no onset is given. A clear window, in which it stays under 1 just above the plasmon, is looked for only where the plasmon lies under 5 eV.", "At 633 nm, by axis, ε is 5.1 + 15i across c and −2.0 + 14i along c. Depending on the polarisation, it reflects 44% across c and 51% along c, a contrast of 7 points.", "Between 0.5 and 5 eV, a small sphere of it in water absorbs with its most prominent peak at 3.05 eV, where its cross-section for each volume is 22 μm² per μm³ and ε is 2.3 + 8.4i for the polarisation that absorbs most. By 5 eV that cross-section has risen further, to 40. The sphere's plasmon needs ε₁ near −3.5 and a small ε₂.", "From 1.32 eV to 2.03 eV, ε₁ is negative for one polarisation and positive for another, and that is the widest of several such stretches. But to count as hyperbolic it has to be larger in size than ε₂ in both, and no such range is 0.05 eV wide. Within that stretch it comes nearest at 1.60 eV, where ε is 11 + 17i across c and −10 + 24i along c."]}, "run_times": {"this_property": ["r²SCAN single point with independent-particle optics (4 atoms, 800 k-points, 400-point k-mesh for the optics, 70 bands, k·p interpolation between the k-points): 37 s on 4 vCPUs (AMD EPYC)."]}}